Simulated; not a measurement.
{"formula": "LaY2ScS4", "space_group": "P2/m", "property": "plasma frequency and Fermi velocity", "method": {"name": "r²SCAN", "program": "The DFT code and BoltzTraP2 26.3.1", "known_error": "In our tests on 28 metals, its plasma frequencies missed the measured ones by 13% in the median and were mostly too high, most of all in the magnets Fe and FeSn, at 1.7 and 2.6 times the measured."}, "notes": ["BoltzTraP2 interpolated the bands from 6756 irreducible k-points. The sums over the Fermi surface are at 300 K, without spin–orbit coupling. The plasma frequency is Drude's, unscreened. All electrons are taken to have one mean free path λ, which isn't calculated. Correlations that make electrons heavier are left out."], "values": {"plasma_frequency_eV": 5.58, "rms_fermi_velocity_1e5_m_per_s": 6.98, "resistivity_times_mean_free_path_1e-16_ohm_m2": 11.8, "lowest_plasma_frequency_eV": 5.47, "highest_plasma_frequency_eV": 5.78, "resistivity_times_mean_free_path_along_best_axis_1e-16_ohm_m2": 11.0, "resistivity_times_mean_free_path_along_worst_axis_1e-16_ohm_m2": 12.3}, "structure": {"cell": {"a": 6.79, "b": 3.911, "c": 6.845, "beta": 109.1}, "sites": [["La", "1a", 0, 0, 0], ["Y", "1e", 0.5, 0.5, 0], ["Y", "1g", 0.5, 0, 0.5], ["Sc", "1f", 0, 0.5, 0.5], ["S", "2m", 0.2459, 0, 0.7333], ["S", "2n", 0.2581, 0.5, 0.2687]], "relaxed_in": "r²SCAN", "starting_structure": "a calculated one from the Alexandria database"}, "ground_state": {"method": "r²SCAN", "program": "dft", "energy_above_hull_meV_per_atom": 61, "magnetic_order": "none"}, "notes_on_the_results": {"notes": ["The plasma frequency is 5.78 eV at 9° from c, 5.49 along b and 5.47 at 9° from the normal to the bc plane, with a root mean square of 5.58. On their own k-mesh, these sums have 0.53 states per eV and atom at the Fermi level.", "The resistivity times λ is 11.0 × 10⁻¹⁶ Ω m² at 9° from c, 12.1 at 9° from the normal to the bc plane and 12.3 along b, with a harmonic mean of 11.8."]}, "run_times": {"this_property": ["r²SCAN single point with band energies, 11 runs (8 atoms, 250 k-points): from 11 s (bands at 126 k-points) to 38 s (bands at 2,252 k-points) on 16 vCPUs (AMD EPYC), summing to 3.6 min.", "BoltzTraP2, band interpolation and Boltzmann transport, 4 runs (8 atoms, 5 bands): from 6 s (126 irreducible k-points) to 42 s (2,403 irreducible k-points) on 4 vCPUs (AMD EPYC), summing to 66 s.", "BoltzTraP2, band interpolation and Boltzmann transport (8 atoms, 5 bands, 6,756 irreducible k-points): 1.9 min on 32 vCPUs (AMD EPYC).", "Together these used 2.0 vCPU-hours."]}}